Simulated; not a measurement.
{"title": "The residual resistivity of RhSi (B20) with vacancies on sites of Si, 6.2 for each 100 of all its sites, which is 12% of its Si sites", "composition, at.%": {"Si": 46.7, "Rh": 53.3}, "the perfect crystal": "RhSi (B20), P2_13 (198)", "series": ["The residual resistivity of RhSi (B20) with vacancies on sites of Si", "The residual resistivity of RhSi (B20) with defects, about 6 for each 100 of all the crystal's sites", "The residual resistivity of silicides with vacancies on sites of Si, about 6 for each 100 of all the crystal's sites"], "method": "The Kubo–Greenwood formula, summed by our own script on the levels and velocities of plane-wave PAW DFT in VASP 6.6.1, in r²SCAN, PBEsol and LDA, all on structures that PBEsol relaxed at 400 eV on 2×2×2 k-points. Each method has one self-consistent run on each cell, on 8 other inequivalent k-points, at 400 eV, with a Gaussian smearing of 0.1 eV and the PBE PAW datasets Si and Rh. The runs have no spin, and no moments were tried. A periodic cell conducts perfectly by itself, so each one's conductivity, as a mean over directions, was summed with an added scattering rate η of 0.1 to 0.5 eV (a Lorentzian's half width), and fitted to 1/(ρ + aη) + cη. The result is the cells' mean ρ, and the extrapolation is our own. The atoms are at rest, so it leaves out phonons, as well as grain boundaries, surfaces, spin–orbit coupling and localisation beyond the cell.", "structures found by": "Three supercells of different shapes each had 96 Si and 96 Rh sites. In each, 12 random Si atoms were taken out. Each cell was shaken and relaxed on the learned potential PET-MAD, and PBEsol then relaxed its atoms and its cell. The disorder is frozen in, and wasn't annealed. We didn't calculate whether the crystal would hold so much, or would hold it in this form, so a real film may instead have other defects, clusters or a second phase.", "our tests": "We compared about 680 of our results with about 3 defects for each 100 sites, in PBEsol, with the dilute limit by another method and program, which they needn't match exactly. In hosts with ample carriers, about 530 defects with no spin gave a median of 0.99 times that limit, with four fifths between 0.78 and 1.22 times, and all between 0.3 and 2.5. Another 70 weak scatterers, whose limit is under 5 µΩ·cm, gave 0.8 to 2.3 times, and 34 that were run with spin 0.2 to 1.9. In semimetals and other hosts with few carriers, 46 gave 0.1 to 3.3 times. That leaves out the cases that we call unresolved and ten whose guests lay in another place, and no larger amount was compared. The functionals share these errors, so their spread is no bound on them.", "lab check": "This method narrowly passed its lab check on crystals. r²SCAN (or PBEsol, for three with moments) was off by a factor of 1.32 on average, where our limit for passing is 1.35, against the measured residual resistivities of 21 crystals with 2 to 26% of vacancies or solutes. It gave 0.6 to 1.3 times the measured value, but 3.5 times for one nitride whose perfect crystal is unstable. It put in the right order all ten pairs that differ only in amount, and whose measured values differ by over 20%. None had interstitials or exchanged atoms, and none was of NiAl, TiN, Ru, Mo, Rh or Ir.", "doubts": ["Some of these results are doubtful; see the notes after them."], "results": {"r²SCAN": {"the residual resistivity, in µΩ·cm": 149, "the same from each cell alone, µΩ·cm": [147, 150, 152], "the same from η of 0.2 to 0.6 eV, µΩ·cm": 152, "the same for the perfect crystal, which should give zero, µΩ·cm": 49.9, "states at the Fermi level, per eV and atom": 0.47, "the perfect crystal's states there": 0.13}, "PBEsol": {"the residual resistivity, in µΩ·cm": 143, "the same from each cell alone, µΩ·cm": [140, 144, 146], "the same from η of 0.2 to 0.6 eV, µΩ·cm": 147, "the same for the perfect crystal, which should give zero, µΩ·cm": 55.9, "states at the Fermi level, per eV and atom": 0.51, "the perfect crystal's states there": 0.14}, "LDA": {"the residual resistivity, in µΩ·cm": 142, "the same from each cell alone, µΩ·cm": [138, 142, 144], "the same from η of 0.2 to 0.6 eV, µΩ·cm": 145, "the same for the perfect crystal, which should give zero, µΩ·cm": 54.3, "states at the Fermi level, per eV and atom": 0.51, "the perfect crystal's states there": 0.14}}, "the methods' range, as % of their mean": 5, "the resistivity over the number of defects for each 100 of all the sites, µΩ·cm": {"r²SCAN": 24, "PBEsol": 23, "LDA": 23}, "each element's rough share of the states at the Fermi level within the atoms' spheres, in r²SCAN, %": {"Si": 10, "Rh": 90}, "the relaxed cells, in PBEsol": {"density, g/cm³": 8.46, "the perfect crystal's density, g/cm³": 8.51, "swelling over the perfect crystal with as many sites, % by volume (unsure by 0.5 points or more)": -2.0, "the largest principal strain of any cell against the perfect crystal, at equal volumes, % (unsure by up to 2 points)": 0.2, "rms move of the atoms from their sites, Å": 0.08, "shortest and typical distance from an atom of the first element to the nearest of the second, Å": {"Si–Si": [2.73, 2.84], "Si–Rh": [2.36, 2.42], "Rh–Rh": [2.7, 2.82]}}, "the first cell": {"vectors, Å": [[-0.014, -9.294, -9.284], [0.001, -9.298, 9.287], [-13.919, -0.01, -0.011]], "atoms, Å": [["Si", -8.66, -12.31, 3.05], ["Si", -7.72, -10.88, 0.75], ["Si", -6.24, -13.2, 1.61], ["Si", -5.48, -10.0, 3.98], ["Si", -8.51, -7.67, -1.7], ["Si", -6.21, -8.57, -3.16], ["Si", -5.42, -5.34, -0.81], ["Si", -7.73, -6.28, 0.73], ["Si", -6.32, -8.53, 1.63], ["Si", -5.39, -5.4, 3.92], ["Si", -8.44, -7.75, 7.6], ["Si", -7.68, -6.36, 5.35], ["Si", -5.37, -14.71, -0.72], ["Si", -8.47, -3.13, -1.69], ["Si", -7.67, -10.85, 5.38], ["Si", -5.4, -10.0, 8.5], ["Si", -8.55, -12.35, -6.22], ["Si", -7.69, -1.57, 0.74], ["Si", -6.22, -3.89, 1.59], ["Si", -8.55, -12.38, -1.58], ["Si", -7.6, -10.83, -3.98], ["Si", -6.24, -13.22, -3.06], ["Si", -5.35, -10.03, -0.74], ["Si", -8.52, -7.66, -6.18], ["Si", -7.72, -15.54, 0.73], ["Si", -6.19, -8.6, -7.6], ["Si", -5.57, -5.35, -5.17], ["Si", -3.93, -12.4, 3.07], ["Si", -2.99, -10.86, 0.72], ["Si", -1.51, -13.31, 1.61], ["Si", -0.72, -10.05, 3.91], ["Si", -3.83, -7.76, -1.65], ["Si", -2.97, -6.28, -3.93], ["Si", -0.73, -5.41, -0.76], ["Si", -3.94, -7.72, 3.08], ["Si", -3.05, -6.22, 0.74], ["Si", -1.55, -8.62, 1.56], ["Si", -0.74, -5.36, 3.92], ["Si", -3.97, -7.74, 7.66], ["Si", -3.07, -6.23, 5.41], ["Si", -1.6, -8.54, 6.23], ["Si", -3.99, -3.09, -1.66], ["Si", -3.1, -10.92, 5.37], ["Si", -1.54, -4.0, -3.14], ["Si", -0.74, -10.03, 8.53], ["Si", -3.97, -12.25, -6.15], ["Si", -3.06, -1.59, 0.73], ["Si", -1.6, -3.89, 1.59], ["Si", -0.72, -10.01, -5.26], ["Si", -3.88, -12.35, -1.57], ["Si", -3.03, -10.79, -3.88], ["Si", -1.54, -13.2, -2.94], ["Si", -3.94, -7.74, -6.17], ["Si", -2.99, -15.51, 0.72], ["Si", -1.59, -8.53, -7.67], ["Si", -13.14, -12.46, 3.01], ["Si", -12.35, -10.94, 0.74], ["Si", -13.39, -7.92, -1.61], ["Si", -12.41, -6.24, -3.96], ["Si", -10.91, -8.63, -3.07], ["Si", -10.02, -5.43, -0.78], ["Si", -13.16, -7.73, 3.03], ["Si", -12.35, -6.27, 0.71], ["Si", -10.75, -8.59, 1.72], ["Si", -9.94, -5.45, 3.86], ["Si", -13.26, -16.92, -1.56], ["Si", -12.33, -6.23, 5.37], ["Si", -10.81, -8.61, 6.15], ["Si", -10.07, -14.64, -0.67], ["Si", -13.2, -3.08, -1.62], ["Si", -12.26, -10.87, 5.31], ["Si", -10.84, -3.93, -3.11], ["Si", -10.02, -10.04, 8.52], ["Si", -13.15, -12.28, -6.17], ["Si", -12.34, -1.6, 0.72], ["Si", -10.88, -3.92, 1.56], ["Si", -10.06, -10.07, -5.34], ["Si", -13.26, -12.32, -1.56], ["Si", -10.92, -13.14, -3.08], ["Si", -10.05, -10.05, -0.75], ["Si", -13.24, -7.64, -6.18], ["Si", -12.35, -15.46, 0.72], ["Si", -10.9, -8.55, -7.72], ["Si", -9.99, -14.67, 3.89], ["Rh", -5.32, -10.91, 1.66], ["Rh", -6.34, -12.31, 3.9], ["Rh", -7.7, -9.98, 3.0], ["Rh", -8.58, -13.23, 0.7], ["Rh", -5.26, -6.35, -2.97], ["Rh", -6.26, -7.66, -0.7], ["Rh", -7.67, -5.4, -1.61], ["Rh", -8.63, -8.62, -3.99], ["Rh", -5.31, -6.26, 1.62], ["Rh", -6.28, -7.67, 3.88], ["Rh", -7.65, -5.32, 2.95], ["Rh", -8.61, -8.62, 0.59], ["Rh", -5.37, -15.55, -3.02], ["Rh", -6.29, -16.97, -0.61], ["Rh", -7.65, -14.64, -1.62], ["Rh", -8.58, -8.61, 5.33], ["Rh", -5.36, -10.94, 6.28], ["Rh", -6.31, -3.02, -0.67], ["Rh", -7.65, -10.0, 7.68], ["Rh", -8.59, -13.28, 5.3], ["Rh", -5.32, -1.62, 1.59], ["Rh", -6.28, -12.36, -5.33], ["Rh", -7.72, -9.97, -6.28], ["Rh", -8.62, -3.96, 0.66], ["Rh", -5.3, -10.94, -2.99], ["Rh", -6.27, -12.3, -0.69], ["Rh", -7.62, -9.97, -1.66], ["Rh", -8.6, -13.31, -3.96], ["Rh", -5.31, -15.56, 1.68], ["Rh", -6.29, -7.62, -5.33], ["Rh", -7.67, -14.62, 2.97], ["Rh", -8.63, -17.9, 0.66], ["Rh", -0.66, -10.97, 1.68], ["Rh", -1.65, -12.3, 3.97], ["Rh", -3.01, -9.99, 3.01], ["Rh", -3.96, -13.26, 0.71], ["Rh", -0.67, -6.32, -3.01], ["Rh", -1.69, -7.64, -0.61], ["Rh", -2.99, -5.32, -1.65], ["Rh", -3.96, -8.62, -3.96], ["Rh", -0.68, -6.26, 1.64], ["Rh", -1.66, -7.66, 3.93], ["Rh", -3.02, -5.29, 3.02], ["Rh", -3.99, -8.61, 0.71], ["Rh", -0.71, -6.25, 6.23], ["Rh", -1.66, -17.01, -0.7], ["Rh", -3.07, -14.65, -1.6], ["Rh", -3.92, -8.62, 5.34], ["Rh", -0.67, -10.95, 6.23], ["Rh", -1.64, -3.02, -0.72], ["Rh", -3.03, -10.02, 7.63], ["Rh", -3.94, -4.0, -3.98], ["Rh", -0.71, -10.93, -7.62], ["Rh", -1.64, -12.29, -5.26], ["Rh", -2.98, -9.96, -6.27], ["Rh", -3.96, -3.95, 0.66], ["Rh", -0.68, -10.89, -2.98], ["Rh", -1.65, -12.33, -0.63], ["Rh", -3.03, -10.0, -1.6], ["Rh", -3.94, -13.24, -3.92], ["Rh", -0.66, -15.6, 1.63], ["Rh", -1.62, -7.71, -5.32], ["Rh", -3.01, -14.65, 3.02], ["Rh", -3.94, -17.89, 0.7], ["Rh", -10.01, -10.91, 1.6], ["Rh", -10.92, -12.33, 3.93], ["Rh", -12.29, -10.0, 3.01], ["Rh", -13.24, -13.26, 0.68], ["Rh", -10.03, -6.31, -3.04], ["Rh", -10.98, -7.7, -0.7], ["Rh", -12.32, -5.36, -1.66], ["Rh", -13.19, -8.64, -3.94], ["Rh", -9.98, -6.3, 1.58], ["Rh", -10.92, -7.61, 3.98], ["Rh", -12.27, -5.33, 2.98], ["Rh", -13.23, -8.66, 0.71], ["Rh", -9.98, -15.59, -2.96], ["Rh", -10.96, -16.95, -0.71], ["Rh", -12.3, -14.59, -1.66], ["Rh", -13.24, -8.59, 5.31], ["Rh", -9.92, -10.94, 6.28], ["Rh", -10.92, -3.03, -0.75], ["Rh", -12.31, -9.97, 7.62], ["Rh", -13.2, -13.26, 5.3], ["Rh", -9.99, -1.64, 1.61], ["Rh", -10.88, -12.33, -5.34], ["Rh", -12.28, -9.96, -6.29], ["Rh", -13.23, -3.94, 0.69], ["Rh", -9.88, -10.96, -3.01], ["Rh", -10.92, -12.32, -0.72], ["Rh", -12.3, -10.04, -1.65], ["Rh", -13.23, -13.27, -3.98], ["Rh", -9.98, -15.62, 1.63], ["Rh", -10.93, -7.66, -5.33], ["Rh", -12.24, -14.66, 3.0], ["Rh", -13.27, -8.62, -8.61]]}, "notes_on_the_results": {"doubts": ["The perfect crystal should give zero, but gives 50 µΩ·cm in r²SCAN, 56 µΩ·cm in PBEsol and 54 µΩ·cm in LDA, as the fit can take low transitions between a crystal's own bands for scattering. So the method may not resolve this value, which could be much too high.", "The perfect crystal has few or slow carriers, which so few k-points sample poorly, so with few or weak defects the value may be off severalfold."]}, "run_times": ["relaxations with the learned potential PET-MAD, and not DFT, 4 runs (180 to 192 atoms): 27 to 40 s each on 4 vCPUs (AMD EPYC, Intel Xeon).", "PBEsol relaxation, in VASP, 4 runs (180 to 192 atoms): 723 to 2,483 s each on 32 vCPUs (AMD EPYC).", "r²SCAN single point with optical matrix elements, in VASP, 6 runs (180 to 192 atoms): 1,429 to 2,299 s each on 32 vCPUs (AMD EPYC).", "PBEsol single point with optical matrix elements, in VASP, 6 runs (180 to 192 atoms): 825 to 1,604 s each on 32 vCPUs (AMD EPYC, Intel Xeon).", "LDA single point with optical matrix elements, in VASP, 6 runs (180 to 192 atoms): 865 to 1,539 s each on 32 vCPUs (AMD EPYC, Intel Xeon)."]}